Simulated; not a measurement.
{"formula": "Sc2MgC", "space_group": "R-3m", "property": "optical response and colour of a metal", "method": {"name": "r²SCAN", "program": "dft", "known_error": "In our tests on 21 metals, its reflectance near 633 nm missed the measured one by 4 percentage points in the median, but by 19 to 28 in copper, TiN and AuAl₂, and in an earlier test by 38 in VN."}, "notes": ["The spectrum is that of independent particles, without local fields or spin–orbit coupling. The free electrons' damping isn't calculated, but taken as 0.1 eV. The transitions between bands are smeared by 0.1 eV, and their lifetimes, which would smooth peaks and dips, are left out.", "A reflectance is a flat surface's at normal incidence, and the colour is that of its mirror reflection in daylight. They and ε are means over polarisations. The film is free-standing and has that mean ε, and the sunlight is AM1.5G. The sphere is far smaller than the wavelength, and a value for a range is a mean over photon energy. The dip is the lowest clear local minimum from 390 to 750 nm, and its place is only rough.", "These are the figures of the magnetic order that is given, and can change much with that order. The plasma energy and colour can be far off if the moments are false.", "The lowest plasmon is taken as the first energy at which ε₁ rises through zero with an ε₂ under 2, or under 5 if that zero is sharp. The strongest peak of energy loss can lie far higher. Over 8 eV ε₁ often grazes zero, so the plasmon can be many eV wide, and another zero could have counted. Its energy hasn't been tested against measurement."], "caution": "The crystal's structure or ground state is in some doubt; see the notes after the results.", "values": {"unscreened_plasma_energy_of_free_electrons_eV": 2.15, "least_unscreened_plasma_energy_over_polarisations_eV": 1.38, "polarisation_of_plasmon_and_onset": "across c", "lowest_plasmon_eV": 12.2, "interband_onset_eV": null, "reflectance_percent": {"450 nm": 52, "550 nm": 52, "633 nm": 47, "650 nm": 47}, "permittivity_at_633_nm": {"ε1": 4.0, "ε2": 15}, "dip_in_reflectance": {"wavelength_nm": 700, "reflectance_percent": 46}, "interband_ε2": {"0.5 eV": 54, "0.75 eV": 54, "1 eV": 31, "1.25 eV": 18, "1.5 eV": 10, "2 eV": 16, "3 eV": 6.3, "5 eV": 5.3}, "colour_CIELAB": {"L*": 77, "a*": -5, "b*": 0, "C*": 5}, "sunlight_absorbed_by_an_opaque_piece_percent": 46, "daylight_through_a_10_nm_film_percent": 28, "width_of_hyperbolic_range_eV": 0.0, "absorption_of_a_small_sphere_in_water_um2_per_um3": {"400 to 700 nm": 25, "700 to 1350 nm": 7.6}, "mean_interband_ε2_from_800_to_2500_nm": 32}, "structure": {"cell": {"a": 3.317, "c": 24.285}, "sites": [["Sc", "6c", 0, 0, 0.2171], ["Mg", "3a", 0, 0, 0], ["C", "3b", 0, 0, 0.5]], "relaxed_in": "r²SCAN", "starting_structure": "a calculated one from the Alexandria database"}, "ground_state": {"method": "r²SCAN", "program": "dft", "energy_above_hull_meV_per_atom": 0, "magnetic_order": "antiferromagnetic"}, "notes_on_the_results": {"notes": ["The free electrons' plasma energy is 2.15 eV (2.5 across c and 1.4 along c). The plasmon is given for light polarised across c, where the crystal conducts best. That polarisation's ε₁ first rises through zero at 0.26 eV, but with an ε₂ of 95 that is too damped to count as a plasmon. The lowest zero that is sharp, or has little loss, is the plasmon at 12.20 eV.", "Up to 8 eV, the mean ε₂ of the transitions between bands has local peaks of 17 at 2.2 eV, 7.8 at 4.5 eV and 2.9 at 7.5 eV. For light polarised across c, the ε₂ of the transitions between bands is already over 1 at 0.3 eV, the lowest energy that is looked at, so no onset is given. A clear window, in which it stays under 1 just above the plasmon, is looked for only where the plasmon lies under 5 eV.", "At 633 nm, by axis, ε is −0.20 + 12i across c and 12 + 23i along c. Depending on the polarisation, it reflects 45% across c and 51% along c, a contrast of 6 points.", "Between 0.5 and 5 eV, a small sphere of it in water absorbs with its most prominent peak at 2.92 eV, where its cross-section for each volume is 46 μm² per μm³ and ε is −3.4 + 6.2i for the polarisation that absorbs most. By 5 eV that cross-section has risen further, to 90. The sphere's plasmon needs ε₁ near −3.5 and a small ε₂.", "From 1.02 eV to 2.26 eV, ε₁ is negative for one polarisation and positive for another, and that is the widest of several such stretches. But to count as hyperbolic it has to be larger in size than ε₂ in both, and no such range is 0.05 eV wide. Within that stretch it comes nearest at 1.44 eV, where ε is −12 + 13i across c and 9.9 + 9.7i along c.", "The remaining notes are on the crystal's structure and ground state.", "Only some starts reach its moments, and DFT often gives such a metal moments that the real one lacks, so this one's may not be real."]}, "run_times": {"this_property": ["r²SCAN single point with independent-particle optics (8 atoms, 1,600 k-points, 102 bands, k·p interpolation between the k-points, spin-polarised): 50 s on 16 vCPUs (AMD EPYC)."]}}